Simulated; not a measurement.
{"formula": "Pd3AuSb8", "space_group": "R-3", "property": "electric field gradients and quadrupole couplings", "method": {"name": "r²SCAN", "program": "dft", "known_error": "In our tests on 74 crystals, 83 quadrupole couplings of various elements lay typically 10% from the measured ones, and within 25% four times in five, though small ones can be far off."}, "notes": ["Spin–orbit coupling is left out, which can move the gradients at and beside Au and Sb. In our tests it moved some heavy elements' by next to nothing, and Bi's in Bi₂Se₃ by over half."], "caution": "Some of these results are doubtful; see the notes after them.", "structure": {"cell": {"a": 9.287, "c": 11.389}, "sites": [["Pd", "9d", 0.5, 0, 0.5], ["Au", "3b", 0, 0, 0.5], ["Sb", "6c", 0, 0, 0.1255], ["Sb", "18f", 0.0012, 0.2565, 0.6277]], "relaxed_in": "r²SCAN", "starting_structure": "a calculated one from the Materials Project"}, "values": {"sites": null}, "ground_state": {"method": "r²SCAN", "program": "dft", "energy_above_hull_meV_per_atom": 0, "magnetic_order": "none"}, "notes_on_the_results": {"notes": ["The gradients are for atoms at rest. Vzz is the tensor's principal value of largest size, in 10²¹ V/m², and η its asymmetry. C_Q is the size of eQVzz/h, for ¹⁹⁷Au, which has spin 3/2 and Q = +547 mb (Stone, IAEA, INDC(NDS)-0833, 2021). A site's number counts its element's sites in the structure's order. None is given as a value, since a gradient at Au didn't settle.", "The gradient at Au didn't settle, since its Vzz of about −1.23 changes by 0.34 on a coarser mesh of k-points.", "Vzz at other sites: Pd −2.07, Sb1 +5.14, Sb2 −7.75.", "At another element's site that isn't called unsure, a coarser mesh of k-points may change the gradient by up to a quarter, or by 0.04 × 10²¹ V/m² where it is small."]}, "run_times": {"this_property": ["r²SCAN single point with electric field gradients, 2 runs (12 atoms, 800 eV cutoff): 31 s (324 k-points) and 57 s (686 k-points) on 16 vCPUs (AMD EPYC)."]}}